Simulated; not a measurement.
{"formula": "Ca4InBi", "space_group": "P4/mmm", "property": "relaxed structure and formation energy", "method": {"name": "r²SCAN", "program": "our DFT code", "known_error": "On alloys and other crystals with few anions or none in our tests, it missed measured formation enthalpies by 0.05 eV per atom and volumes by 1.5% on average. Its competing phases and elements may have used any of our builds. Put on one zero, their energies agreed within 0.13 meV per atom in nine of ten, but about one magnetic run in fifty ended in another state."}, "notes": ["A learned potential took the relaxation's first steps, and DFT finished it. No distortion of lower symmetry was looked for, except any that an order of spins or orbitals brings, so the crystal may be unstable against one.", "The values with spin–orbit coupling rest on a further run, with no atom moved. All the others leave it out. In our tests on six compounds, our DFT code and VASP differed by 0.01 eV per atom on average in the coupling's effect on the formation energy.", "The hull is built from a list of measured and predicted phases of these elements, in the same method. Most of those were relaxed by a learned potential and then loosely by DFT, which in a few left the potential's cell as it was.", "Without spin–orbit coupling, which lowers free atoms of Tl, Pb, Bi and Po, the cohesive energy is too high.", "The formation energy is relative to fcc Ca, tetragonal In and rhombohedral Bi.", "Our list of phases has no other structure of this formula, so none was compared."], "caution": "Some of these results are doubtful; see the notes after them.", "structure": {"cell": {"a": 5.384, "c": 7.611}, "sites": [["Ca", "4i", 0, 0.5, 0.2372], ["In", "1a", 0, 0, 0], ["Bi", "1d", 0.5, 0.5, 0.5]], "relaxed_in": "r²SCAN", "before_relaxation": {"source": "a calculated one from the Alexandria database", "space_group": "P4/mmm", "cell": {"a": 5.402, "c": 7.649}, "sites": [["Ca", "4i", 0, 0.5, 0.2373], ["In", "1a", 0, 0, 0], ["Bi", "1d", 0.5, 0.5, 0.5]]}}, "values": {"formation_energy_eV_per_atom": -0.677, "energy_above_hull_meV_per_atom": 32, "cohesive_energy_eV_per_atom": 2.85, "band_gap_eV": 0.0, "states_at_fermi_level_per_eV_per_atom": 0.07, "unenhanced_sommerfeld_coefficient_mJ_per_K2_per_mol_of_atoms": 0.16, "density_g_per_cm3": 3.64, "volume_Å3_per_atom": 36.77, "magnetic_order": "none", "formation_energy_with_spin_orbit_eV_per_atom": -0.665, "band_gap_with_spin_orbit_eV": 0.0, "states_at_fermi_level_with_spin_orbit_per_eV_per_atom": 0.07, "dimensions_of_bonding": 3, "is_polar": false, "nearest_neighbours_Å": {"Ca–In": 3.24, "Ca–Bi": 3.35}, "neighbours": {"Ca": "2 In at 3.24 Å, 2 Bi at 3.35 Å and 6 Ca (1 at 3.61, 4 at 3.81 and 1 at 4.00 Å)", "In": "8 Ca at 3.24 Å [cube]", "Bi": "8 Ca at 3.35 Å [cube]"}, "lowest_mixture_of_other_formulas": [{"formula": "Ca5Bi3", "space_group": "Pnma", "share_of_atoms": 0.444, "formation_energy_eV_per_atom": -1.042, "structure_is_from": "the Materials Project"}, {"formula": "Ca8In3", "space_group": "P-1", "share_of_atoms": 0.306, "formation_energy_eV_per_atom": -0.423, "structure_is_from": "the Materials Project"}, {"formula": "Ca2In", "space_group": "Pnma", "share_of_atoms": 0.25, "formation_energy_eV_per_atom": -0.468, "structure_is_from": "the Materials Project"}], "energy_above_that_mixture_meV_per_atom": 32}, "notes_on_the_results": {"notes": ["The states at the Fermi level are averaged over about 0.1 eV. Its bands overlap so little that this average may be what gives it most of them, so they and the Sommerfeld coefficient are only rough.", "No moments survive from a start with parallel spins.", "Any gap is under 0.05 eV, as the valence and conduction bands touch or nearly do.", "With spin–orbit coupling it has no gap, as the valence and conduction bands touch. Without it there is none, as they touch.", "Its bands, in r²SCAN, touch or overlap only slightly, and that functional can close a real gap."]}, "run_times": {"relaxation_and_ground_state": ["The learned potential PET-MAD, first guess at the structure, which DFT may not use (6 atoms): 12 s on 4 vCPUs (AMD EPYC).", "Our DFT code, r²SCAN single point, 3 runs (6 atoms): from 11 s (150 k-points, light settings) to 19 s (150 k-points, spin-polarised, light settings) on 4 vCPUs (Intel Xeon), summing to 42 s.", "Our DFT code, r²SCAN relaxation (6 atoms, 245 k-points, 4 steps): 21 s on 4 vCPUs (Intel Xeon).", "Our DFT code, r²SCAN relaxation (6 atoms, 392 k-points, 3 steps): 10 s on 16 vCPUs (Intel Xeon).", "Our DFT code, r²SCAN single point with band energies, 2 runs (6 atoms, 192 k-points): 14 s (bands at 6 k-points) and 22 s (bands at 101 k-points) on 4 vCPUs (Intel Xeon).", "Our DFT code, r²SCAN single point with band energies (6 atoms, 192 k-points, bands at 334 k-points): 5 s on 16 vCPUs (AMD EPYC).", "Our DFT code, r²SCAN single point with density of states (6 atoms, 108 k-points, 864-point k-mesh for the density of states): 18 s on 4 vCPUs (Intel Xeon).", "Our DFT code, r²SCAN+SOC single point with density of states (6 atoms, 108 k-points, 864-point k-mesh for the density of states): 24 s on 16 vCPUs (Intel Xeon).", "Our DFT code, r²SCAN+SOC single point with band energies (6 atoms, 108 k-points, bands at 10 k-points): 26 s on 4 vCPUs (Intel Xeon).", "Together these used 21 vCPU-minutes."]}}